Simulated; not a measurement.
{"formula": "NaLa(SO4)2", "space_group": "P-1", "property": "spin–orbit splittings at the band edges", "method": {"name": "r²SCAN with spin–orbit coupling", "program": "dft", "known_error": "In our tests on 11 semiconductors with no atom heavier than tellurium, r²SCAN's split-off energies were typically 5% under the measured ones (in Carrier and Wei, arXiv:cond-mat/0403409), while its gaps are usually too narrow, and its spin splittings have had only one test against measurement (Sakano et al., arXiv:1205.3005)."}, "notes": ["The bands, and so the gap, were made self-consistent with spin–orbit coupling, with no atom moved.", "The crystal has an inversion, which with time reversal keeps every level twofold, so no band's spins are split.", "Coordinates of k are in the reciprocal axes of the conventional cell.", "The remaining notes are on the crystal's structure and ground state.", "The gap in r²SCAN is typically 20 to 30% too narrow, by our tests."], "caution": "The crystal's structure or ground state is in some doubt; see the notes after the results.", "values": {"r²SCAN_gap_without_the_coupling_eV": 5.14, "r²SCAN_gap_with_the_coupling_eV": 5.08, "valence_top_at": "zone-boundary point k = (0.5, 0, 0.5)", "conduction_bottom_at": "near k = (0.25, −0.25, 0.17)", "valence_spin_splitting_meV": 0, "valence_spin_splitting_coefficient_α_eV_Å": 0, "conduction_spin_splitting_meV": 0, "conduction_spin_splitting_coefficient_α_eV_Å": 0}, "structure": {"cell": {"a": 6.449, "b": 6.757, "c": 7.083, "alpha": 87.47, "beta": 88.37, "gamma": 77.68}, "sites": [["Na", "2i", 0.0812, 0.211, 0.1514], ["La", "2i", 0.3787, 0.2719, 0.6769], ["S", "2i", 0.1219, 0.7018, 0.3382], ["S", "2i", 0.3953, 0.8003, 0.8241], ["O", "2i", 0.013, 0.6224, 0.186], ["O", "2i", 0.0389, 0.2374, 0.5106], ["O", "2i", 0.2208, 0.8699, 0.2703], ["O", "2i", 0.2291, 0.9786, 0.8718], ["O", "2i", 0.3037, 0.542, 0.4087], ["O", "2i", 0.2965, 0.6273, 0.7967], ["O", "2i", 0.4398, 0.2515, 0.0313], ["O", "2i", 0.5019, 0.1365, 0.3548]], "relaxed_in": "r²SCAN", "starting_structure": "a calculated one from the Materials Project"}, "ground_state": {"method": "r²SCAN", "program": "dft", "energy_above_hull_meV_per_atom": 0, "magnetic_order": "none"}, "notes_on_the_results": {"notes": ["Without the coupling, neither edge is a threefold level that lies clear of the other bands, so no split-off energy is given.", "The remaining notes are on the crystal's structure and ground state.", "Learned potentials relaxed some other structures of this formula and put them higher, and DFT didn't calculate them, so one may still be lower."]}, "run_times": {"this_property": ["r²SCAN+SOC single point with band energies (24 atoms, 36 k-points, with a search for the band edges over many further k-points): 25 s on 16 vCPUs (AMD EPYC)."]}}